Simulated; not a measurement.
{"formula": "SrCePd2Sb2", "space_group": "P-3m1", "property": "relaxed structure and formation energy", "method": {"name": "r²SCAN+rVV10", "program": "dft", "known_error": "On compounds with a large volume per atom in our tests, it missed measured formation enthalpies by 0.06 eV per atom and volumes by 1.7% on average. Its competing phases and elements may have used any of our builds. Put on one zero, their energies agreed within 0.13 meV per atom in nine of ten, but about one magnetic run in fifty ended in another state."}, "notes": ["A learned potential took the relaxation's first steps, and DFT finished it. No distortion of lower symmetry was looked for, except any that an order of spins or orbitals brings, so the crystal may be unstable against one.", "The values with spin–orbit coupling rest on a further run, with no atom moved and the spins started along c. All the others leave it out.", "The hull is built from a list of measured and predicted phases of these elements, in the same method. Most of those were relaxed by a learned potential and then loosely by DFT, which in a few left the potential's cell as it was.", "In our tests the cohesive energies of 22 transition metals missed by 0.4 eV per atom on average, and a compound carries its elements' errors in proportion.", "The states at the Fermi level are averaged over about 0.1 eV.", "Our list of phases has no other structure of this formula, so none was compared.", "r²SCAN leaves the 4f electron of trivalent Ce at the Fermi level, which can make an insulator a metal. A partly filled 4f shell has several states in r²SCAN, and a calculation can end in one that is up to 0.1 eV per atom above the lowest.", "r²SCAN+rVV10 can give a metal moments that are too large, or that the real one lacks, and can choose the wrong order.", "The moment on Ce is the spin alone, without the orbital moment, which opposes the spin and is usually larger."], "caution": "Some of these results are doubtful; see the notes after them.", "values": {"formation_energy_eV_per_atom": -1.094, "energy_above_hull_meV_per_atom": 0, "cohesive_energy_eV_per_atom": 4.56, "band_gap_eV": 0.0, "states_at_fermi_level_per_eV_per_atom": 0.6, "unenhanced_sommerfeld_coefficient_mJ_per_K2_per_mol_of_atoms": 1.41, "density_g_per_cm3": 7.42, "volume_Å3_per_atom": 25.53, "magnetic_order": "ferromagnetic", "kind_of_order_is_decided_in_this_method": false, "net_moment_μB_per_formula_unit": 0.8, "formation_energy_with_spin_orbit_eV_per_atom": -1.091, "band_gap_with_spin_orbit_eV": 0.0, "states_at_fermi_level_with_spin_orbit_per_eV_per_atom": 0.63, "dimensions_of_bonding": 3, "is_polar": false, "nearest_neighbours_Å": {"Pd–Sb": 2.63, "Ce–Pd": 3.3, "Sr–Sb": 3.45}, "neighbours": {"Sr": "6 Sb at 3.45 Å and 6 Pd at 3.47 Å", "Ce": "6 Pd at 3.30 Å and 6 Sb at 3.32 Å", "Pd": "3 Sb at 2.63 Å, 3 Ce at 3.30 Å and 3 Sr at 3.47 Å", "Sb": "3 Pd at 2.63 Å, 3 Ce at 3.32 Å and 3 Sr at 3.45 Å"}, "lowest_mixture_of_other_formulas": [{"formula": "CePdSb", "space_group": "P6_3mc", "share_of_atoms": 0.5, "formation_energy_eV_per_atom": -1.166, "structure_is_from": "the Materials Project"}, {"formula": "SrPdSb", "space_group": "P-6m2", "share_of_atoms": 0.5, "formation_energy_eV_per_atom": -1.0, "structure_is_by_analogy": true}], "energy_above_that_mixture_meV_per_atom": -11}, "structure": {"cell": {"a": 4.561, "c": 8.502}, "sites": [["Sr", "1a", 0, 0, 0], ["Ce", "1b", 0, 0, 0.5], ["Pd", "2d", "1/3", "2/3", 0.2665], ["Sb", "2d", "1/3", "2/3", 0.7378]], "relaxed_in": "r²SCAN+rVV10", "before_relaxation": {"source": "a calculated one from the Alexandria database", "space_group": "P-3m1", "cell": {"a": 4.623, "c": 8.297}, "sites": [["Sr", "1a", 0, 0, 0], ["Ce", "1b", 0, 0, 0.5], ["Pd", "2d", "1/3", "2/3", 0.2684], ["Sb", "2d", "1/3", "2/3", 0.7258]]}}, "notes_on_the_results": {"notes": ["The formation energy is relative to fcc Sr (ferromagnetic in r²SCAN+rVV10, unlike the real metal; the moments lower that metal by about 8 meV per Sr atom), fcc Ce, fcc Pd (ferromagnetic in r²SCAN+rVV10, unlike the real metal; the moments lower that metal by about 10 meV per Pd atom) and rhombohedral Sb.", "The magnetic order is undecided, since the lowest states are too close to rank with confidence."]}, "run_times": {"relaxation_and_ground_state": ["The learned potential PET-MAD, first guess at the structure, which DFT may not use (6 atoms): 11 s on 4 vCPUs (AMD EPYC).", "r²SCAN+rVV10 single point, 2 runs (6 atoms): 9 s (375 k-points, light settings) and 15 s (75 k-points, spin-polarised) on 4 vCPUs (Intel Xeon).", "r²SCAN+rVV10 single point, 3 runs (spin-polarised, light settings): from 26 s (12 atoms, 250 k-points) to 89 s (24 atoms, 144 k-points) on 16 vCPUs (Intel Xeon), summing to 2.5 min.", "r²SCAN+rVV10 relaxation (6 atoms, 320 k-points, spin-polarised, 6 steps): 18 s on 16 vCPUs (Intel Xeon).", "r²SCAN+rVV10 single point, 3 runs (6 atoms, spin-polarised, light settings): from 53 s (375 k-points) to 2.2 min (450 k-points) on 4 vCPUs (Intel Xeon), summing to 4.9 min.", "r²SCAN+rVV10 single point, 4 runs (spin-polarised): from 36 s (6 atoms, 576 k-points, light settings) to 99 s (12 atoms, 363 k-points) on 16 vCPUs (Intel Xeon), summing to 4.2 min.", "r²SCAN+rVV10 relaxation (6 atoms, 726 k-points, spin-polarised, 5 steps): 2.1 min on 16 vCPUs (Intel Xeon).", "r²SCAN+rVV10 single point with band energies (6 atoms, 726 k-points, bands at 208 k-points, spin-polarised): 56 s on 16 vCPUs (Intel Xeon).", "r²SCAN+rVV10 single point with density of states (6 atoms, 196 k-points, 1,568-point k-mesh for the density of states, spin-polarised): 28 s on 16 vCPUs (Intel Xeon).", "r²SCAN+rVV10+SOC single point with density of states (6 atoms, 196 k-points, 1,568-point k-mesh for the density of states): 28 s on 16 vCPUs (AMD EPYC).", "Together these used 3.3 vCPU-hours."]}}